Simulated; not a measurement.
{"formula": "CrPd6Ag", "space_group": "P4/mmm", "property": "magnetic moments under pressure", "method": {"name": "r²SCAN, from cells of slightly less and more volume with the shape and atoms relaxed, at 0 K", "program": "dft", "known_error": "In our tests of r²SCAN on three strongly magnetic metals, the net moment's fall with pressure was within 12% of the measured one in two of them, but three times too small in YFe₂, and in 29 crystals whose d ln m/d ln V was 1 or more, another meta-GGA found no magnetic order in half, and typically differed by a factor of two in the rest."}, "notes": ["The remaining notes are on the crystal's structure and ground state.", "r²SCAN puts the magnetic metals Cr, Fe and Co too low in energy beside many of their compounds, so one that has been made can seem unstable, most of all where that element is among its competing phases.", "r²SCAN can give a metal moments that are too large, or that the real one lacks, and can choose the wrong order."], "structure": {"cell": {"a": 3.927, "c": 7.821}, "sites": [["Cr", "1a", 0, 0, 0], ["Pd", "1c", 0.5, 0.5, 0], ["Pd", "1d", 0.5, 0.5, 0.5], ["Pd", "4i", 0, 0.5, 0.2417], ["Ag", "1b", 0, 0, 0.5]], "relaxed_in": "r²SCAN", "starting_structure": "a calculated one from the Alexandria database"}, "values": {"log_moment_slope_with_log_volume": 0.64, "hydrostatic_bulk_modulus_GPa": 164}, "ground_state": {"method": "r²SCAN", "program": "dft", "energy_above_hull_meV_per_atom": 5, "magnetic_order": "antiferromagnetic"}, "notes_on_the_results": {"notes": ["With 2% less and more volume (steps of 0.02 in ln V), and the shape and atoms relaxed, in the same magnetic order, the pressure changes by +3.45 and −3.09 GPa, which is a bulk modulus of 164 GPa. Each 1% of volume changes a by 0.33% and c by 0.34%.", "The integral of the spin density's size, which is 0.49 μB per atom, changes by −1.30% when squeezed and by +1.26% when stretched, so d ln m/d ln V is 0.64."]}, "run_times": {"this_property": ["r²SCAN relaxation in a fixed cell, 7 runs (16 atoms, 392 k-points, spin-polarised): from 24 s (1 step) to 49 s (3 steps) on 16 vCPUs (AMD EPYC), summing to 4.0 min."]}}